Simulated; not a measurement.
{"formula": "VFe3As4", "space_group": "Pm", "property": "band gap", "method": {"name": "HSE06, without phonons or spin–orbit coupling", "program": "dft", "known_error": "In our tests HSE06 closed several narrow gaps, of up to 0.3 eV, and an optical one of 0.75 eV. A zero can also be false where the real crystal has a lower symmetry."}, "notes": ["The run keeps the crystal's symmetry, so it could miss a gap that needs orbitals or charges to order.", "The remaining notes are on the crystal's structure and ground state.", "r²SCAN puts the magnetic metals Cr, Fe and Co too low in energy beside many of their compounds, so one that has been made can seem unstable, most of all where that element is among its competing phases.", "r²SCAN can give a metal moments that are too large, or that the real one lacks, and can choose the wrong order."], "caution": "The crystal's structure or ground state is in some doubt; see the notes after the results.", "structure": {"cell": {"a": 5.543, "b": 3.396, "c": 6.239, "beta": 89.92}, "sites": [["V", "1a", 0, 0, 0], ["Fe", "1a", 0.4919, 0, 0.073], ["Fe", "1b", 0.4935, 0.5, 0.498], ["Fe", "1b", 0.9958, 0.5, 0.5918], ["As", "1a", 0.2089, 0, 0.3711], ["As", "1a", 0.7046, 0, 0.7109], ["As", "1b", 0.2959, 0.5, 0.8592], ["As", "1b", 0.7804, 0.5, 0.2164]], "relaxed_in": "r²SCAN", "starting_structure": "a calculated one from the Open Quantum Materials Database"}, "values": {"band_gap_eV": 0.0}, "ground_state": {"method": "r²SCAN", "program": "dft", "energy_above_hull_meV_per_atom": 29, "band_gap_eV": 0.0, "magnetic_order": "ferrimagnetic", "kind_of_order_is_decided_in_this_method": false}, "notes_on_the_results": {"notes": ["The valence and conduction bands overlap, by at least 0.47 eV.", "Neither spin has a gap at the Fermi level in HSE06.", "The remaining notes are on the crystal's structure and ground state.", "The magnetic order is undecided, since the lowest states are too close to rank with confidence."]}, "run_times": {"this_property": ["HSE06 single point with band energies (8 atoms, 128 k-points, bands at 5 k-points, spin-polarised): 68 s on 16 vCPUs (AMD EPYC).", "HSE06 single point (8 atoms, 128 k-points, spin-polarised): 51 s on 16 vCPUs (AMD EPYC).", "Together these used 32 vCPU-minutes."]}}